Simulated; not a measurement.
{"material": "amorphous Al₈₅Hf₁₅ oxide", "family": "amorphous high-κ oxides", "design": {"base": "Al", "second": "Hf", "second_percent": 15, "third": null, "third_percent": 0, "fourth": null, "fourth_percent": 0, "nitrogen": 0}, "nominal_atomic_percent": {"Al": 33.01, "Hf": 5.83, "O": 61.17}, "method": "One cell of this glass, which learned potentials quenched from the melt and DFT then relaxed. One cell's values scatter about the glass's. Springs kept the hot anions from pairing. So fast a quench leaves more disorder than a real glass has, and the composition may really crystallise or unmix. VASP then calculated the cells in r²SCAN+rVV10 at one k-point, without spin. A cell counts as relaxed if no force is over 0.15 eV/Å. A learned potential proposes how the ions follow a strain or a field, and directions in which it slides are pinned. That can leave one cell's modulus a fifth too high. The moduli are Voigt's averages, an upper bound. Neighbours are counted within 1.32 times the cation's usual distance to its three nearest anions, and their means are over the cations. The mean bond length averages each kind of bond's median. The formation energy is from the elements' crystals and molecules, whose runs had their own cutoff and k-meshes, with no correction. The electrons' responses are plain r²SCAN's. The spectrum is of independent electrons on a finer mesh, with the empty bands raised by HSE06's shift. Tauc's line is fitted where α is 30,000 to 200,000 per cm, and no gap is given where it ends well below the cells' lowest transitions. The index is at 633 nm, from ε∞ in a finite field, with that spectrum's dispersion.", "check_against_measurements": {"summary": "Against measurements on dense films and bulk glasses of oxides and oxynitrides, this method's mean error, and its root-mean-square error in a change, were: density 1% low and 5% (45 cases); Young's modulus 18% low and 21% (29 cases); index 1% high and 3% (34 cases); dielectric constant κ 3% low and 37% (76 cases); Tauc gap 13% low and 23% (31 cases, and 1 with no value). Over amorphous materials of all sorts, they were 1% high and 2% for 50 bond lengths, and 1% high and 13% for 53 coordination numbers. No formation energy or thermal conductivity was compared.", "properties": {"density": {"bar": "met", "least_change_taken_as_resolved": "12%"}, "Young's modulus": {"bar": "missed, with an error in a change of 21% (23% among films), against a bar of 11% and 64% for predicting no change", "least_change_taken_as_resolved": "26%"}, "refractive index": {"bar": "missed, with an error in a change of 4.1% among films, against a bar of 3.5% and 19% for predicting no change", "least_change_taken_as_resolved": "7%"}, "dielectric constant κ": {"bar": "missed, with an error in a change of 37% (45% among films), against a bar of 15% and 90% for predicting no change", "least_change_taken_as_resolved": "57%"}, "Tauc gap": {"bar": "missed, with an error in a change of 23%, against a bar of 9% and 39% for predicting no change", "least_change_taken_as_resolved": "26%"}, "mean bond length": {"bar": "missed, with an error in a change of 2.7% among films, against a bar of 2% and 22% for predicting no change", "least_change_taken_as_resolved": "4%"}, "mean coordination number": {"bar": "missed, with an error in a change of 13% (15% among films), against a bar of 10% and 69% for predicting no change", "least_change_taken_as_resolved": "17%"}}}, "atoms_in_the_cell": {"Al": 34, "Hf": 6, "O": 63}, "density_g_per_cm3": 4.375, "youngs_modulus_gpa": 171.361, "mean_coordination": 4.925, "mean_bond_length_angstrom": 1.873, "formation_energy_ev_per_atom": -3.311, "bulk_modulus_gpa": 131.981, "shear_modulus_gpa": 66.75, "failures": [], "structure_from_the_learned_potential": {"cubic_cell_side_angstrom": 10.448, "positions_angstrom": {"Al": [[8.902, 4.016, 0.566], [0.913, 3.657, 4.907], [9.185, 5.996, 5.842], [5.534, 6.454, 9.732], [10.162, 6.124, 9.874], [6.534, 7.549, 4.675], [2.088, 2.591, 7.84], [4.732, 7.021, 1.974], [7.074, 5.797, 2.307], [3.568, 4.522, 6.052], [8.05, 7.597, 8.34], [9.402, 7.91, 3.457], [5.445, 10.436, 5.517], [1.611, 6.705, 4.762], [4.67, 3.931, 9.252], [5.454, 8.8, 7.627], [6.127, 3.021, 1.358], [0.19, 8.104, 7.254], [0.866, 1.351, 3.555], [2.926, 9.716, 3.861], [8.317, 0.088, 7.244], [8.088, 8.08, 0.936], [3.118, 9.829, 8.101], [5.902, 0.769, 9.754], [1.654, 3.613, 10.141], [3.707, 7.749, 6.11], [8.622, 2.888, 5.452], [5.745, 2.984, 4.466], [9.777, 1.452, 9.046], [1.11, 0.277, 6.422], [3.767, 9.362, 0.765], [5.959, 2.683, 7.256], [7.793, 4.655, 8.239], [8.194, 10.383, 4.394]], "Hf": [[3.463, 3.71, 2.624], [0.871, 9.517, 0.921], [2.543, 7.041, 9.469], [5.822, 0.09, 2.384], [1.275, 5.803, 1.931], [8.705, 0.594, 1.107]], "O": [[10.216, 2.299, 4.561], [7.143, 9.557, 0.833], [7.34, 3.594, 4.466], [9.002, 8.794, 7.478], [8.171, 1.093, 5.694], [4.136, 9.6, 6.398], [6.649, 9.383, 4.306], [1.523, 9.165, 7.09], [4.34, 4.088, 4.506], [1.391, 5.334, 9.987], [0.548, 7.168, 3.305], [9.921, 5.297, 1.19], [2.438, 0.964, 7.436], [2.901, 6.141, 6.018], [10.101, 0.824, 7.315], [7.975, 0.812, 8.855], [4.879, 10.062, 8.8], [1.54, 5.038, 3.957], [5.321, 2.407, 2.833], [4.674, 0.418, 0.733], [6.353, 7.703, 8.728], [3.622, 7.952, 7.958], [1.249, 7.474, 0.73], [0.674, 2.671, 8.953], [6.356, 4.892, 9.21], [8.734, 7.302, 9.944], [9.764, 4.364, 5.662], [4.671, 3.742, 0.768], [10.179, 0.029, 10.055], [7.644, 3.295, 7.142], [9.282, 2.37, 0.26], [4.844, 8.758, 2.264], [8.226, 6.977, 4.761], [9.519, 9.341, 4.433], [0.564, 7.142, 8.635], [9.48, 8.983, 1.678], [1.811, 3.725, 1.423], [2.154, 2.558, 3.667], [0.234, 6.949, 5.919], [2.443, 9.447, 9.857], [5.555, 1.783, 5.784], [4.449, 0.178, 3.982], [4.078, 7.646, 0.274], [3.042, 3.187, 9.17], [2.041, 3.541, 6.341], [8.272, 7.036, 2.336], [4.737, 3.981, 7.233], [7.788, 0.782, 2.923], [2.815, 8.088, 4.562], [6.657, 9.876, 6.847], [0.185, 0.74, 2.087], [5.487, 7.502, 6.079], [1.585, 0.174, 4.694], [5.842, 6.463, 3.408], [7.446, 4.196, 1.598], [9.107, 4.697, 9.388], [6.811, 1.559, 0.739], [2.501, 9.722, 2.105], [6.201, 6.558, 0.933], [3.383, 5.816, 2.206], [4.002, 5.648, 9.29], [5.563, 2.297, 8.911], [8.269, 6.129, 7.362]]}}, "structure_relaxed_by_dft": {"cubic_cell_side_angstrom": 10.438, "positions_angstrom": {"Al": [[8.889, 4.014, 0.568], [0.92, 3.642, 4.89], [9.176, 5.987, 5.836], [5.531, 6.451, 9.728], [10.169, 6.129, 9.886], [6.531, 7.545, 4.681], [2.086, 2.591, 7.83], [4.726, 7.022, 1.976], [7.073, 5.787, 2.32], [3.566, 4.517, 6.045], [8.047, 7.591, 8.338], [9.401, 7.909, 3.444], [5.436, 10.435, 5.514], [1.608, 6.702, 4.755], [4.669, 3.927, 9.245], [5.449, 8.785, 7.619], [6.121, 3.015, 1.354], [0.193, 8.091, 7.244], [0.858, 1.34, 3.551], [2.925, 9.705, 3.852], [8.306, 0.087, 7.236], [8.063, 8.057, 0.939], [3.114, 9.818, 8.092], [5.904, 0.764, 9.739], [1.656, 3.601, 10.136], [3.702, 7.74, 6.103], [8.615, 2.889, 5.443], [5.74, 2.993, 4.458], [9.76, 1.459, 9.036], [1.109, 0.275, 6.415], [3.757, 9.357, 0.761], [5.963, 2.684, 7.249], [7.796, 4.657, 8.236], [8.184, 10.378, 4.391]], "Hf": [[3.46, 3.704, 2.618], [0.86, 9.507, 0.915], [2.54, 7.027, 9.453], [5.813, 0.101, 2.379], [1.279, 5.796, 1.931], [8.691, 0.584, 1.1]], "O": [[10.196, 2.29, 4.553], [7.123, 9.537, 0.833], [7.336, 3.605, 4.45], [8.997, 8.787, 7.475], [8.161, 1.096, 5.692], [4.131, 9.589, 6.39], [6.639, 9.372, 4.299], [1.524, 9.153, 7.082], [4.332, 4.087, 4.498], [1.405, 5.324, 9.991], [0.557, 7.169, 3.297], [9.919, 5.276, 1.202], [2.436, 0.961, 7.431], [2.896, 6.134, 6.013], [10.09, 0.823, 7.312], [7.953, 0.797, 8.855], [4.871, 10.045, 8.798], [1.546, 5.033, 3.948], [5.318, 2.402, 2.831], [4.661, 0.429, 0.731], [6.349, 7.698, 8.726], [3.617, 7.943, 7.949], [1.212, 7.457, 0.712], [0.673, 2.668, 8.944], [6.357, 4.888, 9.209], [8.734, 7.298, 9.941], [9.763, 4.358, 5.647], [4.664, 3.737, 0.765], [10.173, 0.037, 10.04], [7.648, 3.297, 7.136], [9.251, 2.365, 0.247], [4.824, 8.757, 2.261], [8.219, 6.976, 4.762], [9.513, 9.338, 4.424], [0.565, 7.118, 8.616], [9.457, 8.976, 1.673], [1.812, 3.708, 1.428], [2.138, 2.558, 3.672], [0.233, 6.942, 5.908], [2.436, 9.432, 9.846], [5.559, 1.789, 5.774], [4.441, 0.185, 3.982], [4.074, 7.641, 0.27], [3.041, 3.183, 9.159], [2.044, 3.538, 6.332], [8.278, 7.019, 2.336], [4.742, 3.982, 7.222], [7.772, 0.781, 2.92], [2.814, 8.079, 4.554], [6.648, 9.865, 6.835], [0.175, 0.741, 2.08], [5.483, 7.492, 6.083], [1.588, 0.169, 4.691], [5.836, 6.47, 3.407], [7.43, 4.194, 1.596], [9.11, 4.702, 9.383], [6.798, 1.549, 0.743], [2.49, 9.713, 2.102], [6.205, 6.561, 0.939], [3.387, 5.811, 2.19], [4.003, 5.642, 9.283], [5.564, 2.296, 8.902], [8.265, 6.128, 7.356]]}}, "run_times": ["melt and quench on the learned potential PET-MAD-S 1.6 (with VASP's single points, to correct its pressure), 3 runs (103 atoms): 3,259 to 3,367 s each on 4 vCPUs (Intel Xeon).", "r²SCAN+rVV10 relaxation in VASP, 6 runs (103 atoms): 239 to 573 s each on 16 vCPUs (AMD EPYC, Intel Xeon).", "r²SCAN response to a field in VASP, 4 runs (103 atoms): 548 to 1,065 s each on 16 vCPUs (AMD EPYC, Intel Xeon).", "r²SCAN+rVV10 force constants in VASP, 4 runs (103 atoms): 384 to 607 s each on 16 vCPUs (AMD EPYC, Intel Xeon).", "r²SCAN+rVV10 elastic constants in VASP, 6 runs (103 atoms): 692 to 1,715 s each on 16 vCPUs (AMD EPYC, Intel Xeon).", "HSE06 levels in VASP, 4 runs (103 atoms): 109 to 140 s each on 16 vCPUs (AMD EPYC, Intel Xeon).", "r²SCAN optical spectrum in VASP, 4 runs (103 atoms): 307 to 468 s each on 16 vCPUs (AMD EPYC, Intel Xeon).", "melt and quench on the learned potential PET-MAD-S 1.6, 3 runs (103 atoms): 2,969 to 3,914 s each on 4 vCPUs (Intel Xeon)."]}